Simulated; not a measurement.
{"formula": "Hf2VAl3", "space_group": "P6_3/mmc", "property": "Bader charges", "method": {"name": "r²SCAN, with Bader's analysis of the density", "program": "our DFT code", "known_error": "In our tests on over 100 crystals, our DFT code's and VASP's mean charges of an element differed by 0.01 e in the median, and by about 0.3 e at most, in perchlorates, where our DFT code's match a calculation with all the electrons."}, "notes": ["A Bader charge is not an oxidation state: in a salt it's usually smaller, and in an alloy it also counts how the atoms share the space.", "Our own script averages the atoms' charges, and gives any maximum of the density on a bond between two like atoms of a non-metal or metalloid to those atoms.", "Electrons between the atoms, as in an electride, count as an atom's unless the density has a maximum there.", "The values leave out spin–orbit coupling.", "The remaining notes are on the crystal's structure and ground state.", "r²SCAN can give a metal moments that are too large, or that the real one lacks, and can choose the wrong order."], "structure": {"cell": {"a": 5.285, "c": 8.631}, "sites": [["Hf", "4f", "1/3", "2/3", 0.0554], ["V", "2a", 0, 0, 0], ["Al", "6h", 0.8311, 0.6622, 0.25]], "relaxed_in": "r²SCAN", "starting_structure": "a calculated one from the Alexandria database"}, "values": {"mean_charges_e": {"Hf": 0.95, "V": -0.16, "Al": -0.58}, "mean_basin_volumes_Å3": {"Hf": 17.6, "V": 16.0, "Al": 17.7}}, "ground_state": {"method": "r²SCAN", "program": "our DFT code", "energy_above_hull_meV_per_atom": 28, "magnetic_order": "ferromagnetic"}, "notes_on_the_results": {"notes": ["The remaining notes are on the crystal's structure and ground state.", "The crystal lies 28 meV per atom above another structure of this formula, one from Alexandria in space group R-3m."]}, "run_times": {"this_property": ["Our DFT code, r²SCAN single point with Bader charges (12 atoms, 600 k-points, spin-polarised): 19 s on 16 vCPUs (AMD EPYC)."]}}